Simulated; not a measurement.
{"formula": "KTlO2", "space_group": "R-3m", "property": "point defect", "of": {"defect": "interstitial K"}, "method": {"name": "HSE06 supercell at one k-point, with the atoms held where r²SCAN left them after a search in PBEsol, and corrected for its size", "program": "VASP 6.6.1, with our DFT code for the band gap and the permittivities, and pydefect 0.10.1 for the correction"}, "notes": ["Charges from +1 to −1 were calculated, in a supercell of 64 atoms whose images lie 10.0 Å apart. There, at one mean-value k-point, away from Γ, VASP relaxed six defect structures with PBEsol, and then, with r²SCAN, the best at each charge that the defect held. A relaxation stops, often at its first step in the second functional, once it is predicted to gain under 4 meV more in the first or 8 meV in the second, and that gain is counted. One that runs out of steps may have up to 50 meV left. The size correction (after Kumagai and Oba) uses a static permittivity of 7.9 to 15.1 by axis.", "Only its likeliest places were calculated, so a lower one may have been missed. Only the nearest neighbours are listed, so longer bonds may be left out.", "A shallow level's depth isn't the hybrid's own, since the model takes its mass and permittivity from the study in r²SCAN.", "The remaining notes are on the crystal's structure and ground state.", "The gap in r²SCAN is typically 20 to 30% too narrow, by our tests."], "caution": "Some of these results are doubtful; see the notes after them.", "values": {"host_band_gap_eV": 2.08, "stable_charges": [1, 0], "transition_levels": [{"charges": "+1/0", "above_valence_band_eV": 2.05, "below_conduction_band_eV": 0.03, "kind": "shallow donor"}]}, "structure": {"cell": {"a": 3.449, "c": 18.302}, "sites": [["K", "3a", 0, 0, 0], ["Tl", "3b", 0, 0, 0.5], ["O", "6c", 0, 0, 0.232]], "relaxed_in": "r²SCAN", "starting_structure": "a calculated one from the Materials Project"}, "ground_state": {"method": "r²SCAN", "program": "our DFT code", "energy_above_hull_meV_per_atom": 0, "magnetic_order": "none"}, "notes_on_the_results": {"notes": ["VASP then ran HSE06 on two of the defect's structures and on the perfect cell, with the atoms held. Those are the states that were stable in r²SCAN or might become so, and the hybrid hasn't tested any other charge. The valence-band top is the perfect cell's highest level, moved by r²SCAN's step from its k-point to the true top, and the gap of 2.1 eV is HSE06's by our DFT code. These values leave out spin–orbit coupling, which narrows the ground state's gap by 0.05 eV.", "As the Fermi level rises through the gap, the defect's charge goes from +1 to 0. (+1/0) is shallow: no deeper state of its electron was found, and a hydrogen-like model with a calculated band mass of 0.32 free-electron masses binds it by roughly 0.03 eV. No negative state was found to be stable in the gap.", "Counting from the valence-band top, the study from r²SCAN's energies, in the same gap, has (+1/0) shallow, about 0.03 eV from the conduction-band bottom by a hydrogen-like model.", "At a charge of +1, it has 4 O at 2.41 to 2.48 Å, 3 K at 2.65 Å and 1 Tl at 2.90 Å.", "In HSE06 some of the charge is in a band at a charge of 0, so that state is left out.", "These further numbers aren't settled. A state at a charge of 0 isn't counted, since some of the charge is in a band. If it is counted, then by HSE06's own states, at +1 and 0, (+1/0) lies 0.61 eV inside the conduction band. The energy of so spread an electron depends on the cell. At its one k-point, the perfect crystal's lowest empty level lies 0.75 eV above the conduction-band bottom, and the electron gains up to 0.13 eV by exchange with itself."], "on_the_method": {"known_error": "This sort of defect wasn't checked systematically, but donors' levels deeper than 0.1 eV were 0.3 eV from measured ones on average, and anion vacancies' 0.5 eV."}}, "run_times": {"this_property": ["Our DFT code, r²SCAN single point (4 atoms, 196 k-points): 5 s on 4 vCPUs (AMD EPYC).", "Our DFT code, HSE06 single point (4 atoms, 256 k-points): 10 s on 16 vCPUs (AMD EPYC).", "Our DFT code, r²SCAN single point with band energies (4 atoms, 432 k-points, bands at 4 k-points): 5 s on 4 vCPUs (AMD EPYC).", "Our DFT code, r²SCAN DFPT Γ-point phonons, permittivity and Born charges with their ground state (4 atoms, 432 k-points, further k-points of its own for the field's response): 13 s on 16 vCPUs (AMD EPYC).", "pydefect, finite-size charge corrections, 10 runs: 2 s each on 4 vCPUs, summing to 20 s.", "Its runs, timed or not, include those on the perfect crystal, and the semilocal search for the defect's structures."]}}